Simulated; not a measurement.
{"formula": "KMnPaSe4", "space_group": "P2_1/m", "property": "magnetic ordering temperature, exchange couplings and magnons", "method": {"name": "r²SCAN+rVV10 fit to collinear orders' energies, with a classical Monte Carlo", "program": "The DFT code and UppASD 6.0.2", "known_error": "On insulators in our tests, it came within a quarter of the measured ordering temperature for 8 of 17, and was mostly too high."}, "notes": ["These values belong to the calculated collinear order, which may well not be the real one, and another order would have others.", "The couplings are from the energies of collinear orders, with the relaxed crystal held. 21 runs were made, in cells of up to 28 atoms. The k-meshes have 32 to 60 points.", "The Curie–Weiss temperature is much rougher than an ordering temperature, and can have the wrong sign where couplings compete.", "A coupling's neighbours are the number of such pairs that an atom of its first site has, on average.", "With the same couplings, quantum spins S would have mean-field and Curie–Weiss temperatures (S + 1)/S times as large as these classical ones.", "For Cr, Mn, Fe and Ni, r²SCAN's couplings are about 1.2 to 2.2 times too strong (judging by Alaei et al., arXiv:2504.15764). Classical spins order too low, which partly hides that in the temperature.", "The values leave out spin–orbit coupling.", "The remaining notes are on the crystal's structure and ground state.", "Few compounds of Pa have been made, so a missing competing phase is likelier than usual.", "Without a U, the gap in r²SCAN+rVV10 of a compound with moments on an open d shell can be several times too narrow.", "With spin–orbit coupling a gap in r²SCAN+rVV10 is usually too narrow, so it needn't be nearer the real one than the gap without.", "r²SCAN+rVV10 can choose the wrong magnetic order, or give one to a crystal that really has none."], "caution": "Some of these results are doubtful; see the notes after them.", "structure": {"cell": {"a": 6.74, "b": 6.767, "c": 8.983, "beta": 109.61}, "sites": [["K", "2e", 0.2611, 0.25, 0.4493], ["Mn", "2e", 0.7294, 0.25, 0.8247], ["Pa", "2e", 0.2689, 0.25, 0.9442], ["Se", "2e", 0.9431, 0.25, 0.6559], ["Se", "2e", 0.9689, 0.25, 0.0951], ["Se", "4f", 0.4683, 0.5147, 0.7922]], "relaxed_in": "r²SCAN+rVV10", "starting_structure": "a calculated one from the Alexandria database"}, "values": {"neel_temperature_K": null, "mean_field_temperature_K": null, "curie_weiss_temperature_K": -1.4, "model_keeps_the_order": null, "magnon_bandwidth_meV": null, "mean_spins_with_what_they_induce_μB": {"Mn": 5.0}, "chief_couplings": [{"pair": "Mn–Mn", "distance_Å": 5.19, "neighbours": 2, "spins": "opposed", "J_meV": -5.42}, {"pair": "Mn–Mn", "distance_Å": 6.12, "neighbours": 2, "spins": "opposed", "J_meV": 2.61}, {"pair": "Mn–Mn", "distance_Å": 6.74, "neighbours": 2, "spins": "parallel", "J_meV": 3.54}, {"pair": "Mn–Mn", "distance_Å": 6.77, "neighbours": 2, "spins": "parallel", "J_meV": -0.91}]}, "ground_state": {"method": "r²SCAN+rVV10", "program": "dft", "energy_above_hull_meV_per_atom": 60, "magnetic_order": "antiferromagnetic"}, "notes_on_the_results": {"notes": ["Some of its fitted couplings may be false, so none of these values can be relied on.", "They are fitted to E = −Σ J e·e over pairs of unit vectors, so a positive J favours parallel spins. There are 7 couplings, out to 9.0 Å, which take in those of longer bonds. Of the couplings, 3 are too small to tell from none, and taken as none. The fit misses the energies by 0.43 meV per spin, where those energies span 18 meV per spin. So large a misfit could hide weak couplings that matter, so the results are rough.", "All of one atom's couplings add up to: Mn +10.9 meV. In such a sum each counts as positive where it favours this order. In the model, parallel spins lie 5.6 meV per spin above this order, with the structure held.", "Cooled in UppASD, the model ends in a spiral or canted state, 0.17 meV per spin below this order. That gain is 3.1% of the cooled state's energy. In that state the Mn–Mn pairs at 6.12 Å that are opposed in this order have a mean cosine of −0.30, and the Mn–Mn pairs at 6.74 Å that are parallel in this order have a mean cosine of +0.71. The gain is under twice what the fit misses its own energies by, so it doesn't show which state is really lower.", "In a classical Monte Carlo (UppASD) the cooled state orders at 5.0 K, against 43 K in mean field. Since that state isn't the collinear order that was calculated, neither of its temperatures is given as a value. In one direction its order has next to no stiffness, since its layers or chains are hardly coupled or since couplings cancel, and a lone layer or chain of such spins never quite orders. So the Monte Carlo's figure is only an estimate: the temperature at which the order spreads across the finite sample that was simulated, or across one of its layers. Whether and where the real crystal orders would depend on its anisotropy and on quantum fluctuations, which are left out.", "The fit has strong couplings of opposite signs at about 6.7 Å. They may stand in for a longer bond that it lacks, in which case its ordering temperature and magnons may be far off."]}, "run_times": {"this_property": ["r²SCAN+rVV10 single point, 21 runs (spin-polarised): from 16 s (28 atoms, 36 k-points) to 1.8 min (28 atoms, 40 k-points) on 16 vCPUs, summing to 13 min.", "UppASD, classical Heisenberg Monte Carlo temperature scan with the model's ground state (2 spins and 8 couplings per cell, supercells of some thousands of spins): 35 s on 16 vCPUs (AMD EPYC).", "Together these used 3.6 vCPU-hours."]}}